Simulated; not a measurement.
{"conductor": "NiAl (CsCl type)", "boundary": "Σ3 (111)[1-10] symmetric tilt boundary", "disorientation_deg": 60.0, "guest": "Ag in place of Ni", "series": ["The resistance that guests add to the Σ3 (111)[1-10] symmetric tilt boundary of NiAl (CsCl type)", "The resistance that Ag adds to conductors' grain boundaries"], "method": "Landauer transmission at zero bias between two semi-infinite perfect crystals, from plane-wave PAW DFT in our DFT code, in r²SCAN, PBEsol and LAK (the meta-GGA of Lebeda, Aschebrock and Kümmel), all on one structure. The junction's potential comes from a slab of 61 atoms, with about 15 Å or more of each crystal, k-points that span 38 Å or more, a Gaussian smearing of 0.1 eV and no search for lower electronic states. Each crystal's potential comes from a bulk run of its own. The plane waves fade out smoothly around 480 eV in r²SCAN, 360 eV in PBEsol and 570 eV in LAK. The conductance per area, G, is averaged over the electrons' energies at 300 K, with the atoms at rest, and is summed over 1,303 inequivalent k-points in r²SCAN, which the program refined. With G₁ and G₂ the perfect crystals' ballistic conductances, the specific resistance is 1/G − (1/G₁ + 1/G₂)/2, a formula that takes the arriving electrons' directions to be randomised. 1 fΩ m² is 10⁻¹⁵ Ω m². Those sizes and methods are of the cell with 7.04 guests per nm². The clean boundary has the same cutoffs, in its own repeat.", "structure_found_by": "The clean boundary is flat, ordered and at 0 K. 665 trials on interatomic potentials, ranked by the learned potential PET-MAD, proposed its forms, at the crystal's own composition. r²SCAN relaxed the best in a periodic bicrystal, whose boundaries are about 14 Å apart, and this is the lowest that ended soundly, or the simplest that ties with it. It was then set between two perfect crystals at r²SCAN's lattice, which were held at the offset of that bicrystal's grains, and r²SCAN relaxed the 21 Å between them again, in a slab with about 7 Å or more of each. At 1.76 guests per nm², a learned potential proposed the guest's sites, r²SCAN relaxed 2 of them, and the lowest sound one was taken. Each denser cell starts from that site in a smaller repeat, with no new search, so it needn't be the lowest form at its coverage, and whether it would form wasn't calculated. Every cell was relaxed as a bicrystal with guests at one of its two boundaries, whose grains could part and slide, and then between perfect crystals as the clean one was. The guests are an ordered array, and not a random one. The dilute guest had no moment over 0.1 μB, so no cell has spin.", "tests": "On 15 ordered grain boundaries in 11 conductors, 25 Å of each crystal in the slab changed the resistance by at most 0.5%. Relaxing a region about 10 Å thicker around each of those boundaries changed its resistance by at most 2%. As a second code, SIESTA with TBtrans repeated 200 of our smaller ordered boundaries in PBEsol, on the same structures and by the same formula. Of those, 95 had a guest, and 183 were drawn at random. It gave no result on 2 more. Our DFT code's whole resistance differed from SIESTA's by a median 1.3%, and by at most 20%. In seven null tests, in which the guest was the host's own atom in a shaken supercell, the resistance came within 1.5% of the clean boundary's, and our margin for a real change is twice that. Without the refined run, what the guests add in the main method moved by a median 0.2% of the clean boundary's resistance, and by at most 3%, in 51 cells of 19 cases. A null test at copper's coherent twin was then 3.6% off, so without that run the margin is 7% at a boundary that reflects under a tenth.", "lab_check": "We found no usable measurement of what a known amount of an impurity adds to a boundary's resistance. On elemental metals' clean boundaries this method missed its lab check, as in earlier studies, since real polycrystals resisted up to several times as much.", "the_dilute_site": {"about": "In r²SCAN, PBEsol and RPBE, on r²SCAN's structures, scaled to each method's lattice, at a fixed length and at 0 K. A negative energy favours the boundary over the guest's lowest such site in the bulk. In 20 tests, twice the area moved such an energy by about 0.04 eV on average (3 to 6% of the mean size), and by 0.2 eV at most. The lab check above isn't of these energies.", "sort": "in place of Ni", "distance_from_the_boundary's_plane_A": 1.11, "segregation_energy_eV": {"r²SCAN": -0.32, "PBEsol": -0.28, "RPBE": -0.27}}, "by_coverage": [{"guests_per_nm2": 1.76, "guests'_spacing_along_their_rows_and_between_those_A": [8.1, 7.0], "doubts": ["Some of these results are doubtful; see the notes after them."], "results": {"r²SCAN": {"specific_resistance_fOhm_m2": 0.76, "conductance_per_fOhm_m2": 0.5934, "perfect_crystal's_ballistic_conductance_per_fOhm_m2": 1.08, "percent_of_channels_reflected": 45.1, "program's_estimate_of_the_k_sum's_error_in_the_conductance_percent": 0.8}, "PBEsol": {"specific_resistance_fOhm_m2": 0.734, "conductance_per_fOhm_m2": 0.6037, "perfect_crystal's_ballistic_conductance_per_fOhm_m2": 1.08, "percent_of_channels_reflected": 44.3, "program's_estimate_of_the_k_sum's_error_in_the_conductance_percent": 0.6}, "LAK": {"specific_resistance_fOhm_m2": 0.789, "conductance_per_fOhm_m2": 0.5829, "perfect_crystal's_ballistic_conductance_per_fOhm_m2": 1.08, "percent_of_channels_reflected": 46.0, "program's_estimate_of_the_k_sum's_error_in_the_conductance_percent": 0.8}}, "clean_boundary's_specific_resistance_fOhm_m2": {"r²SCAN": 0.7, "PBEsol": 0.679, "LAK": 0.718}, "added_resistance_fOhm_m2": {"r²SCAN": 0.06, "PBEsol": 0.055, "LAK": 0.071}, "added_as_percent_of_the_clean": {"r²SCAN": 9, "PBEsol": 8, "LAK": 10}, "agreement": "All 3 methods with a value have it raise the resistance, by 8% to 10%.", "in_r²SCAN": {"guest's_neighbours_within_1.25_times_its_shortest_bonds_A": {"Ni": [2.44, 2.78, 2.78, 2.78], "Al": [2.53, 2.54, 2.54, 2.54, 2.73, 2.73, 2.73]}, "widening_over_the_clean_boundary_A": 0.1, "grains'_slide_from_the_start_A": 0.0, "largest_change_in_a_distance_under_3.5_A_from_the_start_A": 0.01, "guest's_Bader_charge_e": -1.7}, "notes_on_the_results": {"doubts": ["In r²SCAN and PBEsol and LAK this cell or the clean one lacks the second, refined self-consistent run, so their difference is less sure."]}}, {"guests_per_nm2": 3.52, "guests'_spacing_along_their_rows_and_between_those_A": [4.0, 7.0], "doubts": ["Some of these results are doubtful; see the notes after them."], "results": {"r²SCAN": {"specific_resistance_fOhm_m2": 0.844, "conductance_per_fOhm_m2": 0.5654, "perfect_crystal's_ballistic_conductance_per_fOhm_m2": 1.08, "percent_of_channels_reflected": 47.7, "program's_estimate_of_the_k_sum's_error_in_the_conductance_percent": 0.7}, "PBEsol": {"specific_resistance_fOhm_m2": 0.807, "conductance_per_fOhm_m2": 0.5785, "perfect_crystal's_ballistic_conductance_per_fOhm_m2": 1.08, "percent_of_channels_reflected": 46.7, "program's_estimate_of_the_k_sum's_error_in_the_conductance_percent": 0.7}, "LAK": {"specific_resistance_fOhm_m2": 0.879, "conductance_per_fOhm_m2": 0.5537, "perfect_crystal's_ballistic_conductance_per_fOhm_m2": 1.08, "percent_of_channels_reflected": 48.7, "program's_estimate_of_the_k_sum's_error_in_the_conductance_percent": 0.7}}, "clean_boundary's_specific_resistance_fOhm_m2": {"r²SCAN": 0.7, "PBEsol": 0.679, "LAK": 0.718}, "added_resistance_fOhm_m2": {"r²SCAN": 0.144, "PBEsol": 0.127, "LAK": 0.162}, "added_as_percent_of_the_clean": {"r²SCAN": 21, "PBEsol": 19, "LAK": 23}, "agreement": "All 3 methods with a value have it raise the resistance, by 19% to 23%.", "in_r²SCAN": {"guest's_neighbours_within_1.25_times_its_shortest_bonds_A": {"Ni": [2.47, 2.8, 2.8, 2.82], "Al": [2.54, 2.54, 2.55, 2.57, 2.72, 2.73, 2.73]}, "widening_over_the_clean_boundary_A": 0.22, "grains'_slide_from_the_start_A": 0.08, "largest_change_in_a_distance_under_3.5_A_from_the_start_A": 0.1, "guest's_Bader_charge_e": -1.67}, "notes_on_the_results": {"doubts": ["In r²SCAN and PBEsol and LAK this cell or the clean one lacks the second, refined self-consistent run, so their difference is less sure."]}}, {"guests_per_nm2": 7.04, "guests'_spacing_along_their_rows_and_between_those_A": [4.0, 3.5], "doubts": ["Some of these results are doubtful; see the notes after them."], "results": {"r²SCAN": {"specific_resistance_fOhm_m2": 1.24, "conductance_per_fOhm_m2": 0.4612, "perfect_crystal's_ballistic_conductance_per_fOhm_m2": 1.08, "percent_of_channels_reflected": 57.3, "program's_estimate_of_the_k_sum's_error_in_the_conductance_percent": 0.6}, "PBEsol": {"specific_resistance_fOhm_m2": 1.19, "conductance_per_fOhm_m2": 0.4732, "perfect_crystal's_ballistic_conductance_per_fOhm_m2": 1.08, "percent_of_channels_reflected": 56.3, "program's_estimate_of_the_k_sum's_error_in_the_conductance_percent": 0.7}, "LAK": {"specific_resistance_fOhm_m2": 1.32, "conductance_per_fOhm_m2": 0.444, "perfect_crystal's_ballistic_conductance_per_fOhm_m2": 1.08, "percent_of_channels_reflected": 58.8, "program's_estimate_of_the_k_sum's_error_in_the_conductance_percent": 0.7}}, "clean_boundary's_specific_resistance_fOhm_m2": {"r²SCAN": 0.7, "PBEsol": 0.679, "LAK": 0.718}, "added_resistance_fOhm_m2": {"r²SCAN": 0.542, "PBEsol": 0.51, "LAK": 0.607}, "added_as_percent_of_the_clean": {"r²SCAN": 77, "PBEsol": 75, "LAK": 85}, "agreement": "All 3 methods with a value have it raise the resistance, by 75% to 85%.", "in_r²SCAN": {"guest's_neighbours_within_1.25_times_its_shortest_bonds_A": {"Ni": [2.55, 2.92, 2.92, 2.92], "Al": [2.59, 2.59, 2.59, 2.71, 2.76, 2.76, 2.76]}, "widening_over_the_clean_boundary_A": 0.57, "grains'_slide_from_the_start_A": 0.01, "largest_change_in_a_distance_under_3.5_A_from_the_start_A": 0.39, "guest's_Bader_charge_e": -1.35}, "notes_on_the_results": {"doubts": ["In r²SCAN and PBEsol and LAK this cell or the clean one lacks the second, refined self-consistent run, so their difference is less sure."]}}], "the_boundary": {"about": "In r²SCAN, for the clean boundary in the periodic bicrystal. A bond joins unlike atoms within 3.1 Å. An atom is disturbed if its neighbours lie, as a root mean square, over a tenth of the shortest bond from their places in either grain.", "lattice_constants_A": [2.864, 2.864, 2.864], "energy_J_m2": 0.834, "excess_volume_A3_per_A2": 0.34, "repeat's_area_A2": 14.2, "the_boundary's_plane_is": "a mirror", "disturbed_atoms_per_nm2": 35.2, "net_bonds_missing_per_nm2": 14.1, "shortest_distances_A": {"bicrystal": {"Al–Al": 2.83, "Al–Ni": 2.34, "Ni–Ni": 2.36}, "bulk": {"Al–Al": 2.86, "Al–Ni": 2.48, "Ni–Ni": 2.86}}}, "structure_at_7.04_guests_per_nm2": {"guest's_place_among_the_atoms_between_counted_from_0": 11, "repeat_in_the_plane_A": [[4.05, 0.0, 0.0], [2.025, 3.5074, 0.0]], "lower_crystal": {"fills_the_heights_below_A": 3.042, "vectors_A": [[-2.025, 3.5074, 0.0], [-4.05, 0.0, 0.0], [-2.025, 1.1691, 1.6534]], "atoms_A": [["Ni", 3.04, 1.758, 4.282], ["Al", 3.04, 1.758, 6.762]]}, "atoms_between_A": [["Al", 5.065, 2.927, 3.454], ["Ni", 3.04, 1.758, 4.28], ["Al", 1.015, 0.589, 5.102], ["Ni", 5.065, 2.927, 5.934], ["Al", 3.04, 1.758, 6.756], ["Ni", 1.015, 0.589, 7.571], ["Al", 5.065, 2.927, 8.437], ["Ni", 3.04, 1.758, 9.219], ["Al", 1.015, 0.589, 10.034], ["Ni", 5.065, 2.927, 10.984], ["Al", 3.04, 1.758, 11.626], ["Ag", 1.015, 0.589, 12.741], ["Al", 5.065, 2.927, 14.209], ["Ni", 1.015, 0.589, 15.289], ["Al", 3.04, 1.758, 15.903], ["Ni", 5.065, 2.927, 16.722], ["Al", 1.015, 0.589, 17.651], ["Ni", 3.04, 1.758, 18.418], ["Al", 5.065, 2.927, 19.253], ["Ni", 1.015, 0.589, 20.107], ["Al", 3.04, 1.758, 20.904], ["Ni", 5.065, 2.927, 21.745], ["Al", 1.016, 0.589, 22.568], ["Ni", 3.041, 1.758, 23.384], ["Al", 5.066, 2.927, 24.22]], "upper_crystal": {"fills_the_heights_above_A": 24.628, "vectors_A": [[2.025, -3.5074, 0.0], [4.05, 0.0, 0.0], [2.025, -1.1691, 1.6534]], "atoms_A": [["Ni", 3.041, 1.758, 18.428], ["Al", 3.041, 1.758, 20.908]]}}, "run_times": ["r²SCAN relaxation between two leads, in our DFT code, 2 runs (41 atoms): 14 to 106 s each on 16 vCPUs (AMD EPYC, AMD EPYC 9755).", "r²SCAN relaxation of a bicrystal and its third vector, in our DFT code (128 atoms): 11 s on one H100.", "r²SCAN relaxation of a bicrystal and its third vector, in our DFT code (128 atoms): 12 s on 32 vCPUs (AMD EPYC).", "r²SCAN relaxation between two leads, in our DFT code, 2 runs (82 to 160 atoms): 12 to 15 s each on one H100.", "r²SCAN transmission in our DFT code, 2 runs (122 to 240 atoms): 1,219 to 2,438 s each on 32 vCPUs (AMD EPYC).", "PBEsol transmission in our DFT code, 2 runs (122 to 240 atoms): 621 to 2,709 s each on 32 vCPUs (AMD EPYC).", "LAK transmission in our DFT code, 2 runs (122 to 240 atoms): 1,603 to 4,564 s each on 32 vCPUs (AMD EPYC).", "r²SCAN transmission in our DFT code, 2 runs (61 atoms): 159 to 941 s each on 16 vCPUs (AMD EPYC 9755, Intel Xeon 6975P-C).", "PBEsol transmission in our DFT code, 2 runs (61 atoms): 201 to 364 s each on 16 vCPUs (AMD EPYC, Intel Xeon).", "LAK transmission in our DFT code, 2 runs (61 atoms): 148 to 829 s each on 16 vCPUs (AMD EPYC).", "r²SCAN relaxation of a bicrystal and its third vector, in our DFT code, 4 runs (32 to 64 atoms): 16 to 132 s each on 16 vCPUs (AMD EPYC, Intel Xeon)."]}